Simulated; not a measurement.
{"formula": "Sr2CuOsO6", "space_group": "I4/m", "property": "optical response and colour of a metal", "method": {"name": "r²SCAN+U (U = 3 eV on Cu)", "program": "dft", "known_error": "In our tests on 21 metals, its reflectance near 633 nm missed the measured one by 4 percentage points in the median, but by 19 to 28 in copper, TiN and AuAl₂, and in an earlier test by 38 in VN."}, "notes": ["The spectrum is that of independent particles, without local fields or spin–orbit coupling. The free electrons' damping isn't calculated, but taken as 0.1 eV. The transitions between bands are smeared by 0.1 eV, and their lifetimes, which would smooth peaks and dips, are left out.", "A reflectance is a flat surface's at normal incidence, and the colour is that of its mirror reflection in daylight. They and ε are means over polarisations. The film is free-standing and has that mean ε, and the sunlight is AM1.5G. The sphere is far smaller than the wavelength, and a value for a range is a mean over photon energy.", "These are the figures of the magnetic order that is given, and can change much with that order. The plasma energy and colour can be far off if the moments are false.", "The lowest plasmon is taken as the first energy at which ε₁ rises through zero with an ε₂ under 2, or under 5 if that zero is sharp. The strongest peak of energy loss can lie far higher.", "The remaining notes are on the crystal's structure and ground state.", "The magnetic orders were compared without spin–orbit coupling, which is strong on Os, and can change which is lowest.", "r²SCAN+U can choose the wrong magnetic order, or give one to a crystal that really has none."], "caution": "The crystal's structure or ground state is in some doubt; see the notes after the results.", "structure": {"cell": {"a": 5.358, "c": 8.568}, "sites": [["Sr", "4d", 0, 0.5, 0.25], ["Cu", "2a", 0, 0, 0], ["Os", "2b", 0, 0, 0.5], ["O", "4e", 0, 0, 0.2738], ["O", "8h", 0.1993, 0.3095, 0]], "relaxed_in": "r²SCAN+U (U = 3 eV on Cu)", "starting_structure": "a calculated one from the Materials Project"}, "values": {"unscreened_plasma_energy_of_free_electrons_eV": 1.63, "least_unscreened_plasma_energy_over_polarisations_eV": 1.43, "polarisation_of_plasmon_and_onset": "across c", "lowest_plasmon_eV": 0.79, "interband_onset_eV": null, "width_of_clear_window_above_plasmon_eV": 0.23, "reflectance_percent": {"450 nm": 24, "550 nm": 24, "633 nm": 21, "650 nm": 20}, "permittivity_at_633_nm": {"ε1": 7.2, "ε2": 0.62}, "interband_ε2": {"0.5 eV": 2.6, "0.75 eV": 0.35, "1 eV": 0.57, "1.25 eV": 2.4, "1.5 eV": 1.2, "2 eV": 0.85, "3 eV": 5.7, "5 eV": 1.3}, "colour_CIELAB": {"L*": 56, "a*": -2, "b*": -2, "C*": 3}, "sunlight_absorbed_by_an_opaque_piece_percent": 78, "daylight_through_a_10_nm_film_percent": 69, "width_of_hyperbolic_range_eV": 0.0, "absorption_of_a_small_sphere_in_water_um2_per_um3": {"400 to 700 nm": 6.5, "700 to 1350 nm": 3.0}, "mean_interband_ε2_from_800_to_2500_nm": 1.3}, "ground_state": {"method": "r²SCAN+U", "program": "dft", "energy_above_hull_meV_per_atom": 12, "magnetic_order": "ferrimagnetic"}, "notes_on_the_results": {"notes": ["The free electrons' plasma energy is 1.63 eV (1.7 across c and 1.4 along c). The plasmon is given for light polarised across c, where the crystal conducts best. With the transitions between bands, the lowest plasmon lies at 0.79 eV, where that polarisation's ε₁ rises through zero and ε₂, with the free electrons' part, is 0.84. By axis, the lowest plasmons are: 0.79 eV across c and 0.71 eV along c.", "Up to 8 eV, the mean ε₂ of the transitions between bands has local peaks of 2.7 at 1.3 eV and 6.8 at 3.2 eV. For light polarised across c, the ε₂ of the transitions between bands is already over 1 at 0.3 eV, the lowest energy that is looked at, so no onset is given. But it falls under 1 higher up. Counting only energies below 5 eV, it stays there longest from 1.57 eV, and that stretch ends at 1.99 eV. It stays under 1 from the plasmon up to 1.02 eV, which is a clear window of 0.23 eV.", "At 633 nm, depending on the polarisation, it reflects 22% across c and 18% along c, a contrast of 4 points.", "Between 0.5 and 5 eV, a small sphere of it in water absorbs with its most prominent peak at 0.68 eV, where its cross-section for each volume is 34 μm² per μm³ and ε is −3.2 + 1.5i for the polarisation that absorbs most. The sphere's plasmon needs ε₁ near −3.5 and a small ε₂.", "From 0.71 eV to 0.78 eV, ε₁ is negative for one polarisation and positive for another. But to count as hyperbolic it has to be larger in size than ε₂ in both, and no such range is 0.05 eV wide. Within that stretch it comes nearest at 0.76 eV, where ε is −0.76 + 0.97i across c and 0.75 + 0.81i along c.", "The remaining notes are on the crystal's structure and ground state.", "The crystal comes out as a metal with its U, which suits insulators: a U favours moments, and an order of charges or orbitals that would open a gap can be missed."]}, "run_times": {"this_property": ["r²SCAN+U single point with independent-particle optics (10 atoms, 784 k-points, 55 empty bands, spin-polarised): 19 min on 16 vCPUs (AMD EPYC)."]}}